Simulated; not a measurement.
{"material": "Yb on InAlP₂(001)", "family": "semiconductors under one contact", "design": {"semiconductor": "InAlP2", "face": "(001)", "contact": "Yb"}, "name": "Yb on InAlP₂(001)", "semiconductor": "InAlP2", "semiconductor_face": "(001)", "contact": "Yb", "contact_structure": "fcc", "contact_space_group": "Fm-3m", "spin": "none, so any magnetic order is left out", "terminating_element": null, "segregated_element": null, "method": "Periodic cells of alternating semiconductor and contact, each with two interfaces and its own orientation of the contact, which takes the strain. The learned potential PET-MAD chose each cell's endings and arrangement. Our DFT code then relaxed all but the semiconductor's middle in r²SCAN (PAW, 480 eV). A barrier joins r²SCAN's Fermi level to the bulk's HSE06 band edges through the electrostatic potential in that middle, with spin–orbit coupling in the valence edge. It and the interface energy are means of the cell's two interfaces. The interface energy is against the bulk semiconductor and the strained contact, whose strain energy is r²SCAN's, at the chemical potentials given, which are in the middle of any range that is left free, and against the pure element for any added atoms. What any stress in that crystal adds to their difference is taken out. The comparison with measurements doesn't test that strain energy. The interface energy with no reservoir has each cell at the potentials that favour it least, of those that the two crystals allow with the difference between the two mixed elements held as given. A relaxation has settled once its forces are under 0.12 eV/Å and the next step promises under 0.03 eV, or once they are under 0.35 eV/Å and two steps have gained under 0.03 eV.", "check_against_measurements": {"summary": "The calculated electron barriers were compared with 84 published values, for cleanly laid metals and a few silicides on 16 semiconductors, and their difference between two semiconductors under one contact was 0.42 eV off (root mean square), or 0.38 eV without two partly finished cases. Diamond, SiC, GaN and ZnO were then set aside, as their barriers had been 0.6 to 1.2 eV off in separate checks of changing the contact, and on the other eleven it was 0.30 eV off, against 0.58 eV for predicting none, with barriers that were 0.16 eV too low on average, and nearly 0.4 eV on ZnS, ZnTe and CdTe. The difference between two contacts on one III–V crystal was worse than predicting none, and so was that between two nitrides or other such compounds on Si or Ge. On Ge, counting a later comparison, six of the seven contacts that were calculated under 0.35 eV measure 0.49 to 0.60. The ordered alloys, InAs, GaSb, AlSb, AlP, BP, BAs, BeTe, CdSe, the polar faces of CdS, compound contacts on any of these but Si and Ge, hole barriers, interface energies and the effect of changing the face are unchecked.", "properties": {"electron barrier": {"bar": "missed, with an error in a change of 0.42 eV, against a bar of 0.40 and 1.50 for predicting no change, once two partly finished cases are counted", "least_change_taken_as_resolved": "0.45 eV"}}, "failed": {"a barrier's change between two contacts on one III–V crystal": "an error in a change of 0.22 eV, against a bar of 0.40 and 0.17 for predicting no change", "a barrier's change between two nitrides or other such compounds on Si or Ge": "an error in a change of 0.36 eV, against a bar of 0.40 and 0.26 for predicting no change"}}, "notes": ["every interface is clean and at 0 K; the search lets the outer 3 to 4 Å of each crystal mix, which for a reactive metal can take up most or all of the contact, as that may be only 11 Å thick", "the search is short and can miss the lowest arrangement, and the barriers have no image lowering or band bending", "the k-mesh is shifted to leave out the zone's centre, so states at a band's very edge aren't sampled; a negative barrier means that the Fermi level lies in the band, and its size is rough", "VASP supplied the band edges' small steps from the k-mesh to the true extrema, and the spin–orbit shift", "the two mixed elements' chemical potentials differ as the energies of formation of InP and AlP do, or as nearly as the contact allows", "InAlP₂ is an ordered crystal, which stands for the alloy with equal parts"], "caution": "Some of these results are doubtful; see the notes after them.", "electron_barrier_eV": 0.61, "hole_barrier_eV": 1.62, "hse06_band_gap_eV": 2.23, "interface_energy_J_per_m2": -2.72, "interface_energy_with_no_reservoir_J_per_m2": -2.4, "values_are": "means over the cells", "cells_without_a_result": 1, "barrier_standard_error_eV": 0.18, "barrier_standard_error_is": "from the difference between a cell's two interfaces", "chemical_potentials_against_the_elements_eV": {"In": -0.36, "Al": -1.1, "P": -0.36, "Yb": 0.0}, "cells": [{"contact_face": "(100)", "contact_strains_percent": [-2.4, -2.4], "area_angstrom2": 64.4, "formula": "Al16In16P39Yb23", "electron_barrier_eV": 0.61, "hole_barrier_eV": 1.62, "interface_energy_J_per_m2": -2.72, "rough_electron_barriers_at_the_semiconductors_upper_and_lower_faces_from_the_field_in_its_middle_eV": [0.43, 0.79], "k_mesh": [4, 4, 1], "largest_force_eV_per_angstrom": 0.096, "relaxation_settled": true, "thickest_mixed_layer_angstrom": 5.7, "contact_atoms": 23, "contact_atoms_over_3.6_angstrom_from_the_semiconductors": 0, "structure_from_the_learned_potential": {"lattice_angstrom": [[8.024, 0.0, 0.0], [0.0, 8.024, 0.0], [-1.054, -0.046, 37.602]], "species": ["P", "P", "Yb", "Yb", "Yb", "Yb", "Yb", "P", "P", "P", "Yb", "Yb", "Yb", "Yb", "In", "In", "In", "In", "P", "P", "P", "P", "Al", "Al", "Al", "Al", "P", "P", "P", "P", "In", "In", "In", "In", "P", "P", "P", "P", "Al", "Al", "Al", "Al", "P", "P", "P", "P", "In", "In", "In", "In", "P", "P", "P", "P", "Al", "Al", "Al", "Al", "P", "P", "P", "P", "In", "In", "In", "In", "P", "P", "P", "P", "Al", "Al", "Al", "Al", "P", "P", "P", "P", "Yb", "Yb", "Yb", "Yb", "P", "P", "Yb", "Yb", "Yb", "Yb", "Yb", "Yb", "Yb", "Yb", "Yb", "Yb"], "cartesian_positions_angstrom": [[5.156, 1.979, -16.383], [3.639, 5.983, -16.243], [2.548, 0.731, -15.319], [6.177, 7.29, -15.168], [7.629, 2.648, -14.823], [4.55, 3.928, -14.253], [1.443, 5.557, -14.211], [2.04, 2.848, -13.176], [6.116, 5.875, -12.362], [5.993, 2.154, -12.273], [3.999, 8.05, -12.104], [0.138, 0.192, -12.145], [8.053, 3.904, -11.058], [3.958, 3.91, -10.846], [1.976, 6.397, -10.088], [6.045, 6.591, -9.77], [2.013, 1.384, -9.75], [6.038, 1.357, -9.72], [3.966, 5.99, -8.387], [0.049, 5.996, -8.351], [0.0, 2.052, -8.278], [4.029, 2.048, -8.286], [0.013, 8.012, -6.999], [4.009, 8.002, -7.009], [0.01, 4.046, -6.976], [4.014, 4.05, -6.978], [6.019, -0.009, -5.718], [6.022, 4.02, -5.706], [2.014, -0.003, -5.71], [2.013, 4.014, -5.699], [6.018, 6.018, -4.14], [6.018, 2.006, -4.14], [2.006, 6.018, -4.14], [2.006, 2.006, -4.14], [0.0, 6.018, -2.588], [0.0, 2.006, -2.588], [4.012, 6.018, -2.588], [4.012, 2.006, -2.588], [0.0, 0.0, -1.294], [8.024, 4.012, -1.294], [4.012, 8.024, -1.294], [4.012, 4.012, -1.294], [6.018, 0.0, 0.0], [6.018, 4.012, 0.0], [2.006, 0.0, 0.0], [2.006, 4.012, 0.0], [6.018, 6.018, 1.552], [6.018, 2.006, 1.552], [2.006, 6.018, 1.552], [2.006, 2.006, 1.552], [0.0, 6.018, 3.104], [0.0, 2.006, 3.104], [4.012, 6.018, 3.104], [4.012, 2.006, 3.104], [0.0, 0.0, 4.398], [8.024, 4.012, 4.398], [4.012, 8.024, 4.398], [4.012, 4.012, 4.398], [6.018, -0.002, 5.68], [6.018, 4.006, 5.705], [2.006, -0.006, 5.693], [2.006, 4.002, 5.7], [6.005, 6.031, 7.243], [6.015, 1.988, 7.246], [2.002, 1.994, 7.255], [2.01, 6.014, 7.25], [8.016, 6.028, 8.789], [4.014, 1.97, 8.804], [4.012, 6.017, 8.808], [8.016, 1.979, 8.812], [0.002, 4.017, 10.047], [8.008, 8.004, 10.12], [4.016, 3.987, 10.061], [4.024, -0.013, 10.128], [6.012, 7.99, 11.546], [2.012, 4.008, 11.406], [6.022, 3.997, 11.564], [2.006, 8.024, 11.654], [0.007, 2.062, 12.678], [3.986, 5.936, 12.704], [0.036, 5.974, 12.737], [4.048, 2.0, 12.84], [1.927, 3.169, 14.854], [6.272, 1.513, 15.033], [7.393, 3.877, 16.239], [0.929, 0.662, 16.022], [5.7, 7.053, 16.311], [2.448, 5.486, 16.479], [4.077, 2.41, 16.608], [1.698, 3.27, 19.824], [6.578, 1.466, 19.309], [3.258, 7.918, 19.224], [0.035, 6.31, 19.552], [4.904, 4.63, 19.726]]}, "structure_relaxed_in_r2scan": {"lattice_angstrom": [[8.024, 0.0, 0.0], [0.0, 8.024, 0.0], [-0.774, -0.603, 35.675]], "species": ["P", "P", "Yb", "Yb", "Yb", "Yb", "Yb", "P", "P", "P", "Yb", "Yb", "Yb", "Yb", "In", "In", "In", "In", "P", "P", "P", "P", "Al", "Al", "Al", "Al", "P", "P", "P", "P", "In", "In", "In", "In", "P", "P", "P", "P", "Al", "Al", "Al", "Al", "P", "P", "P", "P", "In", "In", "In", "In", "P", "P", "P", "P", "Al", "Al", "Al", "Al", "P", "P", "P", "P", "In", "In", "In", "In", "P", "P", "P", "P", "Al", "Al", "Al", "Al", "P", "P", "P", "P", "Yb", "Yb", "Yb", "Yb", "P", "P", "Yb", "Yb", "Yb", "Yb", "Yb", "Yb", "Yb", "Yb", "Yb", "Yb"], "cartesian_positions_angstrom": [[5.414, 2.698, -16.14], [3.794, 6.558, -15.545], [2.64, 1.139, -14.862], [6.084, 8.26, -14.754], [8.02, 3.201, -14.433], [5.108, 4.506, -13.672], [2.144, 5.937, -13.332], [2.536, 3.272, -13.109], [7.576, 5.946, -14.264], [6.277, 2.283, -12.277], [3.862, 8.758, -11.849], [0.068, 0.109, -12.109], [8.132, 3.981, -10.883], [3.843, 3.918, -10.484], [1.954, 6.535, -10.014], [5.931, 6.334, -10.198], [1.835, 1.528, -9.743], [6.097, 1.2, -9.688], [3.978, 6.0, -8.409], [-0.078, 5.988, -8.402], [-0.078, 2.0, -8.165], [4.006, 1.976, -8.326], [-0.041, 7.931, -6.988], [3.984, 7.963, -7.017], [-0.047, 4.077, -6.989], [3.994, 4.031, -7.013], [5.979, -0.019, -5.681], [5.982, 4.018, -5.688], [1.984, -0.012, -5.704], [1.985, 4.011, -5.713], [6.018, 6.018, -4.14], [6.018, 2.006, -4.14], [2.006, 6.018, -4.14], [2.006, 2.006, -4.14], [0.0, 6.018, -2.588], [0.0, 2.006, -2.588], [4.012, 6.018, -2.588], [4.012, 2.006, -2.588], [0.0, 0.0, -1.294], [8.024, 4.012, -1.294], [4.012, 8.024, -1.294], [4.012, 4.012, -1.294], [6.018, 0.0, 0.0], [6.018, 4.012, 0.0], [2.006, 0.0, 0.0], [2.006, 4.012, 0.0], [6.018, 6.018, 1.552], [6.018, 2.006, 1.552], [2.006, 6.018, 1.552], [2.006, 2.006, 1.552], [0.0, 6.018, 3.104], [0.0, 2.006, 3.104], [4.012, 6.018, 3.104], [4.012, 2.006, 3.104], [0.0, 0.0, 4.398], [8.024, 4.012, 4.398], [4.012, 8.024, 4.398], [4.012, 4.012, 4.398], [6.01, -0.002, 5.694], [6.009, 4.03, 5.721], [1.998, -0.007, 5.708], [1.997, 4.022, 5.725], [5.969, 6.046, 7.281], [5.972, 1.998, 7.241], [1.961, 1.997, 7.259], [1.956, 6.031, 7.292], [7.962, 6.065, 8.851], [3.969, 1.984, 8.81], [3.963, 6.055, 8.851], [7.963, 1.987, 8.807], [-0.064, 4.005, 10.043], [7.914, 8.066, 10.176], [3.952, 3.999, 10.056], [3.984, 0.031, 10.167], [5.928, 8.019, 11.669], [1.94, 4.025, 11.422], [5.942, 4.015, 11.558], [1.887, 8.059, 11.71], [-0.12, 2.136, 12.634], [3.874, 5.963, 12.463], [-0.035, 5.965, 12.457], [3.876, 2.048, 12.62], [2.191, 2.986, 14.733], [6.813, 1.548, 15.23], [7.83, 3.997, 15.9], [1.396, 0.364, 15.102], [5.891, 7.033, 15.487], [2.76, 5.348, 15.964], [4.424, 2.497, 16.255], [2.136, 3.39, 19.087], [7.096, 1.3, 18.065], [3.505, 7.855, 18.109], [0.312, 6.226, 18.916], [5.342, 4.798, 18.822]]}}], "notes_on_the_results": {"notes": ["in cell 1 the two interfaces together are rich in the semiconductor's anions, as the search could choose among a face's endings and add atoms; a real contact with fewer to draw on could have another barrier", "in cell 1 none of the contact's atoms is clear of the semiconductor's, so the Fermi level is the reacted layer's, which needn't be a metal", "Yb's 4f shell is in the valence; the metal's lattice, and so the strain energy that the interface energy rests on, depends on how that shell is treated", "a thin film of so reactive a metal may not keep the strain whose energy is taken out of the interface energy, and that strain energy is worth under 0.01 J/m², or under 1% of the interface energy", "in its cell the two crystals have mixed, so the interface isn't abrupt: the barrier there is that of the mixed layer found, and not of the contact's own crystal and face, and the interface energy includes the heat of that reaction, as far as this thin cell and short search let it go", "the search could add or remove atoms at the chemical potentials given, as if from a reservoir, and the interface energy includes what that gained; had the two crystals been their only source, with pure elements left over or the alloy's proportions shifted, the same cells would give −2.40 J/m², or less if those elements reacted in turn", "in cell 1 the thin contact has sheared, changed its structure or lost its order, as most atoms in its middle have left its crystal's sites, and the interface energy includes what that gained", "the learned potential has this contact's own cell up to 9% from r²SCAN's, so its choice of cells is less sure", "along (001) this ordered alloy is a stack of pure planes, and the search tried only three of each face's four endings, so which parent compound's layer meets the contact, and a surplus of up to a plane, may come from that limit or from only a slight preference"]}, "run_times": ["structure search with the learned potential PET-MAD, 2 runs (94 to 97 atoms): 418 to 447 s each on 16 vCPUs (AMD EPYC).", "r²SCAN relaxation in our DFT code (94 atoms): 4,033 s on 16 vCPUs (AMD EPYC).", "r²SCAN single point in our DFT code (94 atoms): 1,188 s on 16 vCPUs (AMD EPYC).", "r²SCAN single point in our DFT code, with no result: 2,942 s on 16 vCPUs (AMD EPYC).", "r²SCAN relaxation of the bulk contact, strained and unstrained, in our DFT code (1 atoms): 57 s on 4 vCPUs (Intel Xeon)."]}